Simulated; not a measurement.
{"defect": "O in place of N", "place": "3.5 Å into the Al₀.₂₅Ga₀.₇₅N from interface 2, the N face, (000-1), of Al₀.₂₅Ga₀.₇₅N under Al₂O₃", "stack": "Al₂O₃ on Al₀.₂₅Ga₀.₇₅N(0001)", "series": ["O on the N site of Al₀.₂₅Ga₀.₇₅N in a stack of Al₂O₃ on Al₀.₂₅Ga₀.₇₅N(0001), by its depth at interface 2, the N face, (000-1), of Al₀.₂₅Ga₀.₇₅N under Al₂O₃"], "model": "The clean cell has 285 atoms and is 11.5 × 11.5 Å in the plane. It repeats 13 Å of Al₀.₂₅Ga₀.₇₅N and 11 Å of amorphous Al₂O₃, with no vacuum. The cell is a periodic stack of 13 Å of Al₀.₂₅Ga₀.₇₅N(0001), at GaN's r²SCAN lattice in the plane, and 11 Å of amorphous Al₂O₃, of about 3.2 g/cm³. The alloy's Al atoms lie at random, while its band edges are those of an ordered crystal. The channel's two faces have 12 N–Al, 10 Ga–O, 4 Al–O, 3 N–H and 1 Ga–H bonds. The film has just enough oxygen to close every shell. The learned potentials NEP89 and PET-MAD melted the film and cooled it over about 110 ps, with restraints that kept the faces' chosen bonds, the layers and a small dipole, and hindered its crystallising. It was chosen from several such quenches for a clean gap and a weak field in the channel, in r²SCAN, as Al₂O₃ on GaN(0001), whose elements were then changed. r²SCAN made and undid 24 defects in it, to let it settle, and relaxed its atoms and its period. A real interface has many local structures, and this is only one model. The disorder of so small a cell leaves a built-in field of about 0.6 V/nm in the film, in HSE06, which shifts its levels with depth. The Al₂O₃ has partly ordered, following the crystal, with its O in five planes, so it is no true glass, though its band edges are taken as the glass's.", "method": "Plane-wave PAW DFT in our DFT code, with waves that fade out about a cutoff of 510 eV and end at 561, the one k-point (¼, ¼, ¼) and 0.01 eV of Gaussian smearing. The meta-GGA r²SCAN and the screened hybrid HSE06 each relaxed all the atoms, at a fixed lattice. The learned potential PET-MAD, which knows no charge, relaxed 52 starts near this site and proposed 14 forms. Rough neutral single points, and then the relaxed states' orbitals, suggested which charges could be stable with the Fermi level between about -0.3 and 4.0 eV on HSE06's scale below. No charge past ±4 was tried, nor past ±2 in a cell that differs from the clean one only by an O atom or an added H. r²SCAN relaxed the likeliest forms, and some that were built by rule, with the charge +3, +1 or 0. In each charge that it held, it also relaxed any new form among the lowest two that another learned potential found from those forms and 32 or more distortions. That search had two rounds, whose starts and forms are counted together, repeats included. The second had more and other distortions, and handed up to twice as many forms to r²SCAN. HSE06 relaxed the lowest of them and further starts, with the charge +1, 0 or −1. Each charge's lowest state was then solved again, in every functional, with a free spin and a search for lower electronic states. A charge counts only if it stays at the defect. Its periodic images are removed by this study's own solution of Komsa and Pasquarello's model, with a Gaussian charge and a fitted dipole between layers of calculated permittivity, lined up at the far atoms. As a check, HSE06 relaxed each state again in a cell of twice the area, without that search. A layer's band edges are calculated apart, in the same functional on a k-mesh, and lined up by the potential at its inner atoms. They are the bulk material's, and lack a thin layer's confinement, though a monolayer's are those of the lone sheet. A crystal's have r²SCAN's shift from spin–orbit coupling, which nothing else has, and a glass's lie in the tails of its bands. No energy has vibrations or temperature.", "known_errors": "Against 10 measured levels of dangling bonds at Si and SiC under SiO₂, HSE06 was 0.58 eV off on average (28% of the gap). That failed our check, as it did no better between like cases than predicting no change. On Si its +1/0 levels were on average 0.31 eV too low (28%), and its 0/−1 levels 0.13 eV too high (12%). On SiC those of a C adatom over a second-layer C, which may not be the measured centre, were 2.01 eV too high (62%). On the hollow site, which was tried afterwards, its +1/0 level was 0.43 eV too low (13%), and its 0/−1 level 0.92 eV too high (28%). Against 46 measured levels of main-group defects in bulk crystals, placed in the middle of such stacks' channels, HSE06 gave a value for 43, and was 0.13 eV off on average (7% of the gap). That missed our marks, but beat predicting no change between like cases. Against 24 measured levels of transition metals placed likewise, HSE06 was 0.18 eV off on average (13% of the gap). That passed our check. Against 9 measured levels in insulators, which are less surely assigned, HSE06 gave a value for 7, and was 0.54 eV off on average (8% of the insulator's calculated gap), mostly too low. That missed our marks, but beat predicting no change between like cases. Against 36 measured valence offsets at insulators, HSE06 was 0.73 eV off on average (36% of their size), mostly too low. That missed our marks, but beat predicting no change between like cases. HSE06's isotropic hyperfine couplings were a median of 22% from 9 measured ones. That missed our marks, but beat predicting no change between like cases. This stack's HSE06 barrier for holes from Al₀.₂₅Ga₀.₇₅N into amorphous Al₂O₃, at its (0001) face, is 0.77 eV (77%) under the median of 2 laboratories' measurements. This stack's HSE06 barrier for electrons from Al₀.₂₅Ga₀.₇₅N into amorphous Al₂O₃, at its (0001) face, is 0.64 eV (30%) under one laboratory's measurement. A 4×4 k-mesh moved r²SCAN's formation energies of seven defects by up to 0.03 eV (about 1%) in a stack on Si that is 12 Å wide, and a Si vacancy's by 0.18 eV (about 5%) in one of 11 Å. The search for forms had one round unless the method says two, and it can miss a lower one, above all in a glass. After one round, a harder search put some charge over 0.1 eV lower in r²SCAN in 18 of 70 random defects, by 0.55 eV on average (19% of those formation energies) and up to 1.3. After two, a third round did so in 8 of 50 others, by 0.47 eV on average (23% of those formation energies) and up to 1.0. A state with fewer than two unpaired electrons had our DFT code's light search for lower electronic states, and its standard one lowered none of 180 such states. In 139 defects, VASP's r²SCAN levels on the same structures differed by 0.02 eV on average (0.8% of the first layer's HSE06 gap).", "notes": ["None of the other charges that were tried gave HSE06 a deep level in that range. This cell can't show a shallow level."], "conventions": "Edges, levels and orbitals count from each functional's own valence edge of Al₀.₂₅Ga₀.₇₅N, where that layer comes nearest to the defect. A formation energy has the Fermi level there, and exchanges atoms with O₂ molecules and N₂ molecules. Atoms keep their numbers in the clean stack. The near atoms' places count from the defect's centre, with z across the layers. Each is at its periodic image nearest that, so a bond may cross the cell's edge. An IAO charge is an atom's charge in our DFT code's intrinsic atomic orbitals.", "the_site_in_the_clean_stack_in_HSE06": {"atoms": [{"atom": "N40", "bonds_angstrom": ["Ga 1.943", "Ga 1.947", "Ga 1.947", "Ga 2.001"], "bond_angles_degrees": [107.5, 108.4, 109.6, 109.9, 110.6, 110.8], "iao_charge": -0.85}]}, "band_edges_eV": {"HSE06": {"Al₀.₂₅Ga₀.₇₅N": {"valence": 0.0, "conduction": 3.71}, "amorphous Al₂O₃": {"valence": -1.04, "conduction": 4.4}}, "HISS": {"Al₀.₂₅Ga₀.₇₅N": {"valence": 0.0, "conduction": 4.6}, "amorphous Al₂O₃": {"valence": -1.27, "conduction": 5.24}}, "TASK": {"Al₀.₂₅Ga₀.₇₅N": {"valence": 0.0, "conduction": 3.67}, "amorphous Al₂O₃": {"valence": -0.86, "conduction": 5.26}}, "r²SCAN": {"Al₀.₂₅Ga₀.₇₅N": {"valence": 0.0, "conduction": 2.89}, "amorphous Al₂O₃": {"valence": -0.77, "conduction": 3.6}}, "G₀W₀ from HSE06, in the bulk crystal, on HSE06's scale, with no like correction to the defect's levels": {"known_error": "G₀W₀'s edges aren't shown to be better than the hybrids'. It has no vertex terms or vibrations, its gap of Si is 1.41 eV, or 26% over the 1.12 measured at room temperature, and a start from r²SCAN made seven crystals' gaps 6 to 15% narrower.", "Al₀.₂₅Ga₀.₇₅N": {"valence": -0.83, "conduction": 3.65}}}, "lowest held charges as the Fermi level rises through the gap of Al₀.₂₅Ga₀.₇₅N": {"HSE06": ["+1"], "HISS": ["+1"], "TASK": ["+1"], "r²SCAN": ["+1"]}, "charge_states": [{"charge": "+1", "formation_energy_eV": {"HSE06": -4.44, "HISS": -4.94, "r²SCAN": -3.89}, "in_HSE06": {"net_spin_moment_mu_B": 0, "atoms": [{"atom": "O286", "bonds_angstrom": {"Ga52": 2.006, "Ga55": 2.006, "Ga56": 2.009, "Ga25": 2.18}, "bond_angles_degrees": [105.9, 109.6, 109.6, 109.9, 110.8, 111.0], "iao_charge": -0.7}], "new_bonds_angstrom": {"Ga25–O286": 2.18, "Ga52–O286": 2.01, "Ga55–O286": 2.01, "Ga56–O286": 2.01}, "largest_move_of_a_host_atom_angstrom": {"within 5 Å": 0.14, "beyond": 0.09}, "included_correction_for_periodic_images_eV": 0.1, "near_atoms_angstrom": {"O286": [0.0, 0.0, 0.0], "Ga52": [-1.83, -0.55, 0.61], "Ga55": [1.39, -1.3, 0.65], "Ga56": [0.45, 1.85, 0.65], "Ga25": [-0.06, -0.01, -2.18], "N67": [-1.75, -0.51, 2.53], "N39": [0.83, -3.03, 0.02], "N44": [2.21, 2.28, 0.03], "N36": [-3.08, 0.77, 0.0], "N71": [0.41, 1.81, 2.57], "N70": [1.38, -1.24, 2.57], "N10": [1.32, -1.32, -2.57], "N41": [-0.88, 3.06, 0.0], "N43": [3.1, -0.75, -0.03], "Ga85": [0.02, 0.01, 3.19], "N11": [0.44, 1.77, -2.63], "N35": [-2.23, -2.33, -0.05]}}, "change of HSE06's formation energy in a cell of twice the area, eV": 0.02}], "to_add_to_HSE06's_formation_energies_eV": {"with O from amorphous Al₂O₃ that is in equilibrium with the element Al": 5.0}, "HSE06's levels beyond that range, without the electronic search, eV": {"+1/−1": 4.11}, "charges_tried_and_not_held": {"HSE06": {"0": "an electron lay in the stack's own empty states, wholly or in part"}, "r²SCAN": {"+3": "a hole lay in the stack's own filled states, wholly or in part", "0": "an electron lay in the stack's own empty states, wholly or in part"}}, "agreement_of_the_functionals": {"formation_energies_of_one_sign": "1 of 1"}, "run_times": ["r²SCAN relaxation in our DFT code (285 atoms): 55 s on 16 vCPUs (AMD EPYC).", "search of the defect's forms with the learned potential PET-MAD, 2 runs (285 atoms): 143 to 214 s each on 16 vCPUs (Intel Xeon).", "r²SCAN single point with a search for lower states in our DFT code (285 atoms): 111 s on 16 vCPUs (AMD EPYC).", "r²SCAN rough single points on the proposed forms in our DFT code, 2 runs (285 atoms): 98 to 140 s each on 16 vCPUs (Intel Xeon 6975P-C).", "r²SCAN relaxation in our DFT code, 7 runs (285 atoms): 10 to 17 s each on one H100.", "relaxations with a learned potential, and not DFT, 2 runs (285 atoms): 8 to 12 s each on one shared H100.", "r²SCAN single point with a search for lower states in our DFT code (285 atoms): 12 s on one H100.", "HSE06 relaxation in our DFT code (285 atoms): 322 s on 16 vCPUs (AMD EPYC).", "HSE06 single point with a search for lower states in our DFT code (285 atoms): 36 s on one H200.", "HSE06 relaxation in our DFT code, 5 runs (285 to 570 atoms): 16 to 39 s each on one H100.", "HSE06 single point with a search for lower states in our DFT code (285 atoms): 40 s on one H100.", "HISS single point with a search for lower states in our DFT code (285 atoms): 58 s on one H100.", "HISS single point with a search for lower states in our DFT code (285 atoms): 59 s on one H200.", "TASK single point with a search for lower states in our DFT code (285 atoms): 12 s on one H100.", "TASK single point with a search for lower states in our DFT code (285 atoms): 141 s on 16 vCPUs (AMD EPYC).", "HSE06 relaxation in our DFT code (570 atoms): 31 s on one H200."]}